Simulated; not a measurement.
{"formula": "CaSiO3", "space_group": "C2/c", "property": "point defect", "of": {"defect": "N on O's site", "site": ["O", "8f", 0.1116, 0.3061, 0.7477]}, "method": {"name": "r²SCAN supercell at one k-point, searched from several starting structures in PBEsol, relaxed in VASP, given its energies by single points in our DFT code, corrected for its size, and set against HSE06's band edges", "program": "VASP 6.6.1 for the supercells' structures, with our DFT code for their energies, our DFT code for the band edges and the permittivity, and pydefect 0.10.1 for the correction", "known_error": "Twenty-four acceptors' levels were 0.26 eV from measured ones on average, and mostly too deep; formation energies were 0.5 eV off for Schottky and Frenkel pairs, nearly all in halides, and a like calculation of neutral oxygen vacancies was 0.8 eV off. All those tests but the oxygen vacancies' had VASP's energies for the supercells, and not our DFT code's. The cells weren't relaxed again in our DFT code, which would usually change the energies only slightly. A capture's relaxation and emission peak are more sensitive to that."}, "notes": ["Charges from +1 to −1 were calculated, in a supercell of 90 atoms whose images lie 10.5 Å apart. There, at one mean-value k-point, away from Γ, VASP relaxed eleven defect structures with PBEsol, and then, with r²SCAN, the best at each charge that the defect held. A relaxation stops, often at its first step in the second functional, once it is predicted to gain under 4 meV more in the first or 8 meV in the second, and that gain is counted. One that runs out of steps may have up to 50 meV left. The size correction (after Kumagai and Oba) uses a static permittivity of 7.6 to 10.4 by axis. Of three sites it is on the one that is lowest at a charge of −1, by 1.06 and 1.09 eV in PBEsol. Its other charges were started only there, and on another site its levels may differ. Of the five sites that O has, only three were calculated.", "The remaining notes are on the crystal's structure and ground state.", "A real form can lie above another if it is made at high pressure or temperature. DFT can also misrank two forms, as r²SCAN puts rutile above anatase, and hcp Co above bcc.", "The gap in r²SCAN is typically 20 to 30% too narrow, by our tests."], "caution": "Some of these results are doubtful; see the notes after them.", "values": {"host_band_gap_eV": 6.54, "stable_charges": [0, -1], "further_charges_may_be_stable": true, "transition_levels": [{"charges": "0/-1", "above_valence_band_eV": 2.25, "below_conduction_band_eV": 4.29}], "formation_energy_with_fermi_level_at_valence_band_top_eV": {"0": 2.56, "-1": 4.81}, "formation_energy_with_fermi_level_in_mid_gap_eV": 1.54, "growth_for_these_energies": {"favours_the_defect": "most", "chemical_potentials_from_elements_at_0_K_eV": {"N": -1.03, "O": -3.79}, "in_equilibrium_with": ["N₂ gas at 1000 K and 1 bar", "solid Ca₃Si₂O₇ from the Materials Project", "solid CaSi₂O₂N₂ from the Materials Project"]}, "unpaired_electrons": {"0": 1, "-1": 0}, "capture_of_a_carrier": {"charge_before": 0, "captures": "electron", "zero_phonon_line_eV": 4.29, "relaxation_energy_eV": 1.34, "mean_phonon_energy_meV": 78, "huang_rhys_factor": null, "classical_barrier_to_nonradiative_capture_eV": null, "emission_peak_if_radiative_eV": 2.95, "emission_width_at_300_K_eV": 0.8}}, "structure": {"cell": {"a": 11.806, "b": 6.846, "c": 10.513, "beta": 111.26}, "sites": [["Ca", "4c", 0.25, 0.25, 0], ["Ca", "8f", 0.0869, 0.2407, 0.499], ["Si", "4e", 0, 0.8407, 0.25], ["Si", "8f", 0.1281, 0.4528, 0.2447], ["O", "4e", 0, 0.3581, 0.25], ["O", "8f", 0.0499, 0.0558, 0.8948], ["O", "8f", 0.1116, 0.3061, 0.7477], ["O", "8f", 0.1277, 0.4043, 0.096], ["O", "8f", 0.2293, 0.3989, 0.3876]], "relaxed_in": "r²SCAN", "starting_structure": "a measured one from the Crystallography Open Database"}, "ground_state": {"method": "r²SCAN", "program": "our DFT code", "energy_above_hull_meV_per_atom": 17, "magnetic_order": "none"}, "notes_on_the_results": {"notes": ["Aligned by the mean electrostatic potential, HSE06's valence-band top lies 0.79 eV below r²SCAN's, and its conduction-band bottom 0.30 eV above r²SCAN's, whose gap is 5.45 eV with the supercell's settings. Unless it is said below, a deep level stays put while those edges move, so its depth changes by that edge's shift.", "The formation energies and levels are from single points in our DFT code with r²SCAN, at the same k-point, on the structures that VASP relaxed: the perfect cell's and the defect's at charges of +1, 0 and −1. The elements' energies are our DFT code's too, as the chemical potentials are. The structures, the spins, the orbitals that decide which states count and the relaxation that follows a capture are VASP's. So are r²SCAN's own gap and band edges above.", "At a charge of −1, it has 2 Si at 1.67 Å and 2 Ca at 2.43 Å, where O had 2 Si at 1.66 Å and 2 Ca at 2.56 to 2.59 Å. At a charge of 0, with one unpaired electron and 60% of the atoms' spin on one N, it has 2 Si at 1.71 Å, where O had 2 Si at 1.66 Å. At a charge of +1, it has 2 Si at 1.71 Å, where O had 2 Si at 1.66 Å.", "At a charge of 0 the defect can capture an electron from the conduction-band bottom, which frees 4.29 eV. The atoms then move, by 2.1 amu^½ Å in mass-weighted distance, and give 1.34 eV to phonons, so the emission peaks at 2.95 eV. Of that relaxation, 0.47 eV is the correction for the cell's size, mostly for the ions' polarisation beyond it. The motion and its forces are only those within the cell. By the forces that set off that motion, the phonons' mean energy is 78 meV. That makes the band 0.76 eV wide at half its height in the cold, and 0.80 eV at 300 K. The classical barrier to capture and the Huang–Rhys factor are too sensitive to the small forces that were left on the initial structure to be given. Any error in HSE06's gap passes into these energies. Stiff modes rule the phonons' mean energy, so a Huang–Rhys factor made from it would be a lower bound. In our tests in GaN, this method's emission peaks were 0.15 to 0.9 eV too low.", "At a charge of +1, but for the move of the valence-band top to HSE06's, holes are bound hardly more deeply than in the perfect crystal, if at all, and may lie on the host. So that charge isn't counted. Whether a charge more positive than 0 is stable isn't known, since that turns on an energy that this method can't give.", "These numbers aren't settled, and are only for information. With the Fermi level at the valence-band top, the formation energy came out at 2.06 eV at a charge of +1. Counted from the valence-band top, the runs put the level (+1/0) at 0.50 eV.", "N₂ and O₂ are taken as no richer than at 1000 K and 1 bar, and all else is at 0 K. With the Fermi level less than 1.73 eV below the conduction-band bottom its energy is below zero, so it would form until it had pushed the Fermi level back.", "Only the nearest neighbours are listed, so longer bonds may be left out. HSE06 often makes so wide a gap too narrow, by a few tenths of an eV or, in the widest, by over 2 eV, so levels may lie further from one edge or both than is given, and one just inside the true gap may be missed. The edges' error also passes into the formation energies of charged states, and of those with a shallow or localised carrier.", "The remaining notes are on the crystal's structure and ground state.", "The crystal lies 17 meV per atom above another structure of this formula, a measured one (COD 9005777) in space group P-1."]}, "run_times": {"this_property": ["Our DFT code, r²SCAN single point, 5 runs: from 11 s (30 atoms, 24 k-points) to 93 s (90 atoms, 1 k-point, spin-polarised) on 4 vCPUs, summing to 3.8 min.", "Our DFT code, HSE06 single point with band energies (30 atoms, 15 k-points, bands at 1 k-point): 64 s on 16 vCPUs (AMD EPYC).", "Our DFT code, r²SCAN single point with band energies (30 atoms, 63 k-points, bands at 4 k-points): 11 s on 16 vCPUs (AMD EPYC).", "Our DFT code, r²SCAN DFPT Γ-point phonons, permittivity and Born charges with their ground state (30 atoms, 24 k-points, further k-points of its own for the field's response): 6 s on one H100 GPU.", "pydefect, finite-size charge corrections, 12 runs: 1 to 3 s each on 4 vCPUs (AMD EPYC), summing to 24 s.", "Its runs, timed or not, include those on the perfect crystal, and any on an element, but not those behind its hull of competing phases."]}}